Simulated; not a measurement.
{"series": "Ir(cyclo[C(CHCH3)CHCHCHCH])(chd)* (chd is 1,3-cyclohexadiene, C6H8), on the clean faces of conductors", "what_changes": "the face", "about": "These values are gathered from the members' own records, and the series may have further members that aren't given here. A pair of members is compared in the methods that have both. The methods disagree on it if two put it in opposite orders, each by more than any stated margin, and it's otherwise too close to tell if one is within that margin. Signs are counted likewise. A percentage is null where the mean size is within the margin. Agreement between methods doesn't show that they're right.", "quantities": [{"quantity": "the energy of Ir(solid) + 13 CH4(g) → Ir(cyclo[C(CHCH3)CHCHCHCH])(chd)* + 18 H2(g), in eV", "methods_and_checks": ["Plane-wave PAW DFT. rev-vdW-DF2 made the structures and vibrations, from starts that learned potentials proposed, and r²SCAN+rVV10, optB88-vdW and RPBE are single points on those structures. optB88-vdW is close kin to rev-vdW-DF2, so their agreement shows little, and RPBE has no dispersion, so it binds large fragments too weakly. A star marks what is adsorbed. Each fragment is alone in its cell on a clean face, where a film that grows is crowded and rough. Energies are electronic, with no zero-point energy unless they say so. Against 9 binding energies of H, O and small molecules on Ru, Rh and Ir, derived from measurements, the mean absolute error was 0.33 eV (29% of the mean size) in rev-vdW-DF2, 0.49 (43%) in r²SCAN+rVV10, 0.33 (29%) in optB88-vdW and 0.29 (25%) in RPBE. In rev-vdW-DF2, all of them were too strong. RPBE's error is mostly that of NH₃ and two alkanes, which it binds too weakly or not at all. In rev-vdW-DF2, 7 differences between them of over 0.2 eV (0.61 on average) were 25% off, and 100% had the right sign. So rev-vdW-DF2 missed our pass mark (0.2 eV and 25%, with differences under 50% off and 85% right in sign). Trends between faces are barely tested. No measured case had a halogen, a precursor or a large ligand, or was on Mo or a compound. In all 26 whole reactions that were checked against tabulated enthalpies (of metal halides, carbonyls and RuO₄), all four methods put the way from the gaseous precursor to the film too far uphill, by a mean 1.6 to 1.9 eV a molecule (47% to 57% of the mean size). Their spread doesn't show this error, and how it's shared among the steps is unknown."], "members": [{"member": "Ir(111)", "note": "It has a ring that lies on the slab, and holds its Ir by only one carbon, so it's well on the way to splitting.", "rev-vdW-DF2": 10.42, "r²SCAN+rVV10": 11.47, "optB88-vdW": 10.5, "RPBE": 15.38}, {"member": "Ir(211)", "note": "It has a ring that lies on the slab, and holds its Ir by only one carbon, so it's well on the way to splitting.", "rev-vdW-DF2": 8.66, "r²SCAN+rVV10": 9.59, "optB88-vdW": 8.77, "RPBE": 13.49}], "agreement": {"margin": 0.05, "all methods but RPBE": {"on_each_member's_sign": {"agree": 2, "disagree": 0}, "on_each_pair's_order": {"agree": 1, "disagree": 0}}, "all methods": {"on_each_member's_sign": {"agree": 2, "disagree": 0}, "on_each_pair's_order": {"agree": 1, "disagree": 0}}, "r²SCAN+rVV10 against rev-vdW-DF2": {"on_each_member's_sign": {"agree": 2, "disagree": 0}, "on_each_pair's_order": {"agree": 1, "disagree": 0}, "mean_difference": 0.99, "mean_absolute_difference_as_percent_of_the_mean_size": 10.4, "mean_absolute_difference_in_changes_between_members_as_percent_of_their_mean_size": 6.8}, "optB88-vdW against rev-vdW-DF2": {"on_each_member's_sign": {"agree": 2, "disagree": 0}, "on_each_pair's_order": {"agree": 1, "disagree": 0}, "mean_difference": 0.095, "mean_absolute_difference_as_percent_of_the_mean_size": 1.0, "mean_absolute_difference_in_changes_between_members_as_percent_of_their_mean_size": 1.7}, "RPBE against rev-vdW-DF2": {"on_each_member's_sign": {"agree": 2, "disagree": 0}, "on_each_pair's_order": {"agree": 1, "disagree": 0}, "mean_difference": 4.9, "mean_absolute_difference_as_percent_of_the_mean_size": 51.3, "mean_absolute_difference_in_changes_between_members_as_percent_of_their_mean_size": 7.4}}}]}